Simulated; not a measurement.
{"material": "amorphous Lu₀.₇Y₀.₃O₁.₂₉N₀.₁₄ on GaN", "family": "amorphous insulators on GaN and silicon carbide", "design": {"channel": "GaN", "host": "Lu", "guest": "Y", "share": 0.3, "nitrogen": 0.1}, "what": "one periodic stack of partly crystallised Lu₀.₇Y₀.₃O₁.₂₉N₀.₁₄ and GaN(0001), with two interfaces", "formula": "Ga120Lu30Y13H18N127O63", "method": "Quenched from the melt with the learned potential PET-MAD, and partly relaxed in r²SCAN with the channel's inner planes held. The barriers use this stack's line-up, HSE06 edges for the channel, and dielectric-dependent PBE0 edges for the vibrating glass. The channel is two mirrored halves, whose backs are capped with hydrogen and face each other across a gap.", "check_against_measurements": {"summary": "Barriers for holes were compared with 18 photoemission values from three groups, mostly of simple oxides on GaN. A change of insulator within one group's values was 0.63 eV off, against 1.03 eV for predicting no change, but among the metal oxides alone it was hardly better than predicting no change. Barriers for electrons failed the same check (1.6 eV off, no better than no change), and oxynitrides, the interface's own dipole and the other properties are unchecked.", "properties": {"barrier for holes": {"bar": "missed, with an error in a change of 0.63 eV, where 0.5 was allowed and predicting no change gives 1.03", "least_change_taken_as_resolved": "0.65 eV"}}, "failed": {"barrier for electrons": "an error in a change of 1.63 eV, against a bar of 0.50 and 1.60 for predicting no change"}}, "known_limit": "Against 12 measured cases on GaN and SiC, ten of this method's conduction edges were within about 0.8 eV, as often high as low. MgO's was about 3 eV too low, and that of an oxide of Al and Ti 1.5 eV too high. So a change in the barrier for electrons between insulators was no better than predicting none.", "caveats": ["By our own rule, a cell is partly crystallised if its cations' strongest Bragg peak is over half a perfect crystal's. Glassy ones have 0.15 to 0.4 of it, and some lie between.", "The hybrid's gaps of these glasses can miss those of real films by about 2 eV either way. Silica's is 9.9 eV against a measured 8.9 (Afanas'ev and Stesmans, 2000), and MgO's barriers on GaN are 2.3 eV for holes and 0.1 for electrons, against a measured 1.2 and 2.8 (Supardan and colleagues, 2019)."], "quench_ps": 13.8, "partly_crystallised": true, "strongest_bragg_peak_of_the_cations": 0.504, "barriers_ev": {"electrons": 1.456, "holes": -0.302}, "r2scan_gap_at_one_k_point_ev": 1.116, "largest_force_left_ev_angstrom": 0.091, "structure_from_learned_potential": {"lattice_angstrom": [[9.567, 5.524, 0.0], [-9.567, 5.524, 0.0], [0.0, 0.0, 46.591]], "sites_fractional": [["Ga", 0.9949, 0.4951, 0.6023], ["Ga", 0.1652, 0.8312, 0.6031], ["Ga", 0.9974, 0.9973, 0.6025], ["Ga", 0.1636, 0.3301, 0.603], ["Ga", 0.3331, 0.6648, 0.5941], ["Ga", 0.3279, 0.164, 0.6022], ["Ga", 0.4975, 0.4965, 0.6025], ["Ga", 0.6665, 0.8305, 0.6016], ["Ga", 0.4967, 0.9935, 0.6039], ["Ga", 0.6632, 0.3298, 0.6008], ["Ga", 0.8311, 0.662, 0.6027], ["Ga", 0.8276, 0.1615, 0.6007], ["N", 0.1639, 0.6636, 0.5889], ["N", 0.3303, 0.9969, 0.5891], ["N", 0.1637, 0.1651, 0.5882], ["N", 0.3306, 0.496, 0.5883], ["N", 0.5005, 0.8307, 0.5873], ["N", 0.4954, 0.3304, 0.5884], ["N", 0.6647, 0.6624, 0.5887], ["N", 0.8312, 0.9969, 0.588], ["N", 0.6611, 0.1605, 0.5878], ["N", 0.831, 0.4975, 0.5879], ["N", 0.9982, 0.8297, 0.5891], ["N", 0.9976, 0.3305, 0.5887], ["Ga", 0.1643, 0.6666, 0.5457], ["Ga", 0.3333, 0.9999, 0.547], ["Ga", 0.1664, 0.1662, 0.5465], ["Ga", 0.3331, 0.4973, 0.5456], ["Ga", 0.5023, 0.8355, 0.5453], ["Ga", 0.4993, 0.3326, 0.5465], ["Ga", 0.6667, 0.666, 0.5466], ["Ga", 0.8337, 0.9998, 0.5462], ["Ga", 0.6658, 0.1658, 0.5463], ["Ga", 0.8328, 0.4999, 0.5463], ["Ga", 0.9996, 0.833, 0.5469], ["Ga", 0.9999, 0.3329, 0.5466], ["N", 0.0, 0.5, 0.5327], ["N", 0.1667, 0.8333, 0.5327], ["N", 0.0, 0.0, 0.5327], ["N", 0.1667, 0.3333, 0.5327], ["N", 0.3333, 0.6667, 0.5327], ["N", 0.3333, 0.1667, 0.5327], ["N", 0.5, 0.5, 0.5327], ["N", 0.6667, 0.8333, 0.5327], ["N", 0.5, 0.0, 0.5327], ["N", 0.6667, 0.3333, 0.5327], ["N", 0.8333, 0.6667, 0.5327], ["N", 0.8333, 0.1667, 0.5327], ["Ga", 0.0, 0.5, 0.4907], ["Ga", 0.1667, 0.8333, 0.4907], ["Ga", 0.0, 0.0, 0.4907], ["Ga", 0.1667, 0.3333, 0.4907], ["Ga", 0.3333, 0.6667, 0.4907], ["Ga", 0.3333, 0.1667, 0.4907], ["Ga", 0.5, 0.5, 0.4907], ["Ga", 0.6667, 0.8333, 0.4907], ["Ga", 0.5, 0.0, 0.4907], ["Ga", 0.6667, 0.3333, 0.4907], ["Ga", 0.8333, 0.6667, 0.4907], ["Ga", 0.8333, 0.1667, 0.4907], ["N", 0.1667, 0.6667, 0.477], ["N", 0.3333, 1.0, 0.477], ["N", 0.1667, 0.1667, 0.477], ["N", 0.3333, 0.5, 0.477], ["N", 0.5, 0.8333, 0.477], ["N", 0.5, 0.3333, 0.477], ["N", 0.6667, 0.6667, 0.477], ["N", 0.8333, 1.0, 0.477], ["N", 0.6667, 0.1667, 0.477], ["N", 0.8333, 0.5, 0.477], ["N", 0.0, 0.8333, 0.477], ["N", 1.0, 0.3333, 0.477], ["Ga", 0.1667, 0.6667, 0.435], ["Ga", 0.3333, 1.0, 0.435], ["Ga", 0.1667, 0.1667, 0.435], ["Ga", 0.3333, 0.5, 0.435], ["Ga", 0.5, 0.8333, 0.435], ["Ga", 0.5, 0.3333, 0.435], ["Ga", 0.6667, 0.6667, 0.435], ["Ga", 0.8333, 1.0, 0.435], ["Ga", 0.6667, 0.1667, 0.435], ["Ga", 0.8333, 0.5, 0.435], ["Ga", 0.0, 0.8333, 0.435], ["Ga", 1.0, 0.3333, 0.435], ["N", 0.0, 0.5, 0.4212], ["N", 0.1667, 0.8333, 0.4212], ["N", 0.0, 0.0, 0.4212], ["N", 0.1667, 0.3333, 0.4212], ["N", 0.3333, 0.6667, 0.4212], ["N", 0.3333, 0.1667, 0.4212], ["N", 0.5, 0.5, 0.4212], ["N", 0.6667, 0.8333, 0.4212], ["N", 0.5, 0.0, 0.4212], ["N", 0.6667, 0.3333, 0.4212], ["N", 0.8333, 0.6667, 0.4212], ["N", 0.8333, 0.1667, 0.4212], ["Ga", 0.0, 0.5, 0.3792], ["Ga", 0.1667, 0.8333, 0.3792], ["Ga", 0.0, 0.0, 0.3792], ["Ga", 0.1667, 0.3333, 0.3792], ["Ga", 0.3333, 0.6667, 0.3792], ["Ga", 0.3333, 0.1667, 0.3792], ["Ga", 0.5, 0.5, 0.3792], ["Ga", 0.6667, 0.8333, 0.3792], ["Ga", 0.5, 0.0, 0.3792], ["Ga", 0.6667, 0.3333, 0.3792], ["Ga", 0.8333, 0.6667, 0.3792], ["Ga", 0.8333, 0.1667, 0.3792], ["N", 0.1667, 0.6667, 0.3655], ["N", 0.3333, 1.0, 0.3655], ["N", 0.1667, 0.1667, 0.3655], ["N", 0.3333, 0.5, 0.3655], ["N", 0.5, 0.8333, 0.3655], ["N", 0.5, 0.3333, 0.3655], ["N", 0.6667, 0.6667, 0.3655], ["N", 0.8333, 1.0, 0.3655], ["N", 0.6667, 0.1667, 0.3655], ["N", 0.8333, 0.5, 0.3655], ["N", 0.0, 0.8333, 0.3655], ["N", 1.0, 0.3333, 0.3655], ["H", 0.3333, 1.0, 0.3436], ["H", 0.1667, 0.1667, 0.3436], ["H", 0.3333, 0.5, 0.3436], ["H", 0.5, 0.8333, 0.3436], ["H", 0.6667, 0.6667, 0.3436], ["H", 0.6667, 0.1667, 0.3436], ["H", 0.8333, 0.5, 0.3436], ["H", 0.0, 0.8333, 0.3436], ["H", 1.0, 0.3333, 0.3436], ["Ga", 0.0057, 0.5076, 0.9977], ["Ga", 0.1653, 0.839, 0.0022], ["Ga", 0.998, 0.0009, 0.9985], ["Ga", 0.1657, 0.3345, 0.9939], ["Ga", 0.332, 0.6696, 0.9975], ["Ga", 0.3303, 0.1651, 0.0064], ["Ga", 0.5, 0.5091, 0.0003], ["Ga", 0.6666, 0.8378, 0.0069], ["Ga", 0.5004, 0.0072, 0.9966], ["Ga", 0.6689, 0.3355, 0.0073], ["Ga", 0.8377, 0.6727, 0.0012], ["Ga", 0.8365, 0.1773, 0.9947], ["N", 0.1692, 0.6721, 0.0137], ["N", 0.3377, 0.0042, 0.0155], ["N", 0.1648, 0.1688, 0.0129], ["N", 0.3298, 0.5015, 0.0126], ["N", 0.4984, 0.8375, 0.0129], ["N", 0.4998, 0.3373, 0.0128], ["N", 0.6685, 0.6709, 0.015], ["N", 0.8332, 0.009, 0.0123], ["N", 0.6705, 0.1692, 0.0131], ["N", 0.8348, 0.5031, 0.0142], ["N", 0.9985, 0.8391, 0.0154], ["N", 0.0015, 0.3367, 0.0115], ["Ga", 0.1671, 0.6666, 0.0553], ["Ga", 0.3341, 0.9991, 0.0568], ["Ga", 0.1644, 0.1676, 0.0556], ["Ga", 0.3309, 0.4997, 0.0546], ["Ga", 0.4971, 0.833, 0.0557], ["Ga", 0.4996, 0.3347, 0.0571], ["Ga", 0.6672, 0.6663, 0.0568], ["Ga", 0.8354, 0.0035, 0.0556], ["Ga", 0.6677, 0.1642, 0.0557], ["Ga", 0.8365, 0.5022, 0.0565], ["Ga", 0.0003, 0.8348, 0.0563], ["Ga", 0.0005, 0.3338, 0.0538], ["N", 0.0, 0.5, 0.0695], ["N", 0.1667, 0.8333, 0.0695], ["N", 0.0, 0.0, 0.0695], ["N", 0.1667, 0.3333, 0.0695], ["N", 0.3333, 0.6667, 0.0695], ["N", 0.3333, 0.1667, 0.0695], ["N", 0.5, 0.5, 0.0695], ["N", 0.6667, 0.8333, 0.0695], ["N", 0.5, 0.0, 0.0695], ["N", 0.6667, 0.3333, 0.0695], ["N", 0.8333, 0.6667, 0.0695], ["N", 0.8333, 0.1667, 0.0695], ["Ga", 0.0, 0.5, 0.1115], ["Ga", 0.1667, 0.8333, 0.1115], ["Ga", 0.0, 0.0, 0.1115], ["Ga", 0.1667, 0.3333, 0.1115], ["Ga", 0.3333, 0.6667, 0.1115], ["Ga", 0.3333, 0.1667, 0.1115], ["Ga", 0.5, 0.5, 0.1115], ["Ga", 0.6667, 0.8333, 0.1115], ["Ga", 0.5, 0.0, 0.1115], ["Ga", 0.6667, 0.3333, 0.1115], ["Ga", 0.8333, 0.6667, 0.1115], ["Ga", 0.8333, 0.1667, 0.1115], ["N", 0.1667, 0.6667, 0.1252], ["N", 0.3333, 1.0, 0.1252], ["N", 0.1667, 0.1667, 0.1252], ["N", 0.3333, 0.5, 0.1252], ["N", 0.5, 0.8333, 0.1252], ["N", 0.5, 0.3333, 0.1252], ["N", 0.6667, 0.6667, 0.1252], ["N", 0.8333, 1.0, 0.1252], ["N", 0.6667, 0.1667, 0.1252], ["N", 0.8333, 0.5, 0.1252], ["N", 0.0, 0.8333, 0.1252], ["N", 1.0, 0.3333, 0.1252], ["Ga", 0.1667, 0.6667, 0.1672], ["Ga", 0.3333, 1.0, 0.1672], ["Ga", 0.1667, 0.1667, 0.1672], ["Ga", 0.3333, 0.5, 0.1672], ["Ga", 0.5, 0.8333, 0.1672], ["Ga", 0.5, 0.3333, 0.1672], ["Ga", 0.6667, 0.6667, 0.1672], ["Ga", 0.8333, 1.0, 0.1672], ["Ga", 0.6667, 0.1667, 0.1672], ["Ga", 0.8333, 0.5, 0.1672], ["Ga", 0.0, 0.8333, 0.1672], ["Ga", 1.0, 0.3333, 0.1672], ["N", 0.0, 0.5, 0.181], ["N", 0.1667, 0.8333, 0.181], ["N", 0.0, 0.0, 0.181], ["N", 0.1667, 0.3333, 0.181], ["N", 0.3333, 0.6667, 0.181], ["N", 0.3333, 0.1667, 0.181], ["N", 0.5, 0.5, 0.181], ["N", 0.6667, 0.8333, 0.181], ["N", 0.5, 0.0, 0.181], ["N", 0.6667, 0.3333, 0.181], ["N", 0.8333, 0.6667, 0.181], ["N", 0.8333, 0.1667, 0.181], ["Ga", 0.0, 0.5, 0.223], ["Ga", 0.1667, 0.8333, 0.223], ["Ga", 0.0, 0.0, 0.223], ["Ga", 0.1667, 0.3333, 0.223], ["Ga", 0.3333, 0.6667, 0.223], ["Ga", 0.3333, 0.1667, 0.223], ["Ga", 0.5, 0.5, 0.223], ["Ga", 0.6667, 0.8333, 0.223], ["Ga", 0.5, 0.0, 0.223], ["Ga", 0.6667, 0.3333, 0.223], ["Ga", 0.8333, 0.6667, 0.223], ["Ga", 0.8333, 0.1667, 0.223], ["N", 0.1667, 0.6667, 0.2367], ["N", 0.3333, 1.0, 0.2367], ["N", 0.1667, 0.1667, 0.2367], ["N", 0.3333, 0.5, 0.2367], ["N", 0.5, 0.8333, 0.2367], ["N", 0.5, 0.3333, 0.2367], ["N", 0.6667, 0.6667, 0.2367], ["N", 0.8333, 1.0, 0.2367], ["N", 0.6667, 0.1667, 0.2367], ["N", 0.8333, 0.5, 0.2367], ["N", 0.0, 0.8333, 0.2367], ["N", 1.0, 0.3333, 0.2367], ["H", 0.3333, 1.0, 0.2586], ["H", 0.1667, 0.1667, 0.2586], ["H", 0.3333, 0.5, 0.2586], ["H", 0.5, 0.8333, 0.2586], ["H", 0.6667, 0.6667, 0.2586], ["H", 0.6667, 0.1667, 0.2586], ["H", 0.8333, 0.5, 0.2586], ["H", 0.0, 0.8333, 0.2586], ["H", 1.0, 0.3333, 0.2586], ["O", 0.9955, 0.81, 0.6999], ["Y", 0.4437, 0.499, 0.8663], ["O", 0.6667, 0.6701, 0.7093], ["Lu", 0.1457, 0.4791, 0.7224], ["O", 0.1236, 0.9274, 0.8277], ["Lu", 0.334, 0.3457, 0.6703], ["O", 0.3333, 0.1289, 0.8699], ["O", 0.1536, 0.8099, 0.6435], ["O", 0.9747, 0.9966, 0.9597], ["O", 0.4836, 0.8059, 0.7867], ["O", 0.9635, 0.3172, 0.6951], ["O", 0.6584, 0.3154, 0.6399], ["Lu", 0.9466, 0.7468, 0.8065], ["O", 0.139, 0.6506, 0.6971], ["O", 0.0035, 0.0069, 0.6415], ["O", 0.8169, 0.7203, 0.9079], ["Lu", 0.8048, 0.4585, 0.8533], ["Lu", 0.3307, 0.8107, 0.6736], ["O", 0.9945, 0.3014, 0.8973], ["O", 0.5532, 0.5782, 0.7662], ["O", 0.4647, 0.5639, 0.8208], ["Y", 0.9133, 0.0368, 0.79], ["N", 0.3263, 0.977, 0.6955], ["O", 0.4981, 0.3066, 0.6939], ["O", 0.4719, 0.4305, 0.9085], ["Y", 0.258, 0.3866, 0.8036], ["O", 0.9123, 0.3471, 0.8406], ["O", 0.8024, 0.4819, 0.8045], ["Lu", 0.7844, 0.1274, 0.8545], ["O", 0.337, 0.6776, 0.9577], ["O", 0.4581, 0.0934, 0.8117], ["N", 0.3177, 0.4417, 0.7134], ["O", 0.8239, 0.6532, 0.6429], ["Y", 0.2838, 0.0874, 0.79], ["Y", 0.5016, 0.7333, 0.7424], ["Lu", 0.6599, 0.6594, 0.6636], ["O", 0.1698, 0.8761, 0.9646], ["O", 0.0086, 0.5316, 0.9597], ["O", 0.8383, 0.1944, 0.9539], ["Y", 0.6822, 0.5465, 0.9337], ["O", 0.6599, 0.1538, 0.6917], ["Lu", 0.4903, 0.1501, 0.6628], ["Y", 0.1294, 0.106, 0.8544], ["O", 0.6004, 0.7282, 0.865], ["O", 0.222, 0.3451, 0.8505], ["O", 0.8231, 0.1567, 0.6412], ["O", 0.6683, 0.8242, 0.6411], ["Lu", 0.595, 0.4809, 0.8044], ["O", 0.1392, 0.5011, 0.8074], ["Lu", 0.9244, 0.4173, 0.9245], ["Y", 0.1819, 0.8092, 0.7341], ["Lu", 0.6101, 0.7809, 0.8188], ["O", 0.4086, 0.31, 0.7993], ["O", 0.7976, 0.1447, 0.8027], ["Y", 0.646, 0.1009, 0.9235], ["Y", 0.5803, 0.0378, 0.7863], ["O", 0.5198, 0.5371, 0.9619], ["O", 0.8455, 0.6765, 0.9628], ["Lu", 0.4298, 0.0175, 0.8526], ["O", 0.6391, 0.1963, 0.8711], ["O", 0.0916, 0.7392, 0.7773], ["N", 0.4833, 0.9627, 0.6431], ["O", 0.1537, 0.8293, 0.9099], ["Lu", 0.921, 0.3681, 0.7946], ["N", 0.1688, 0.3234, 0.9541], ["O", 0.8906, 0.6767, 0.8481], ["N", 0.4957, 0.0226, 0.9578], ["O", 0.2708, 0.6657, 0.7483], ["O", 0.7338, 0.9507, 0.7502], ["Lu", 0.9976, 0.1687, 0.6658], ["O", 0.9783, 0.4941, 0.6416], ["Lu", 0.1604, 0.2043, 0.7359], ["Y", 0.5053, 0.4452, 0.7297], ["O", 0.4887, 0.5003, 0.6422], ["Lu", 0.8119, 0.8709, 0.8813], ["Lu", 0.109, 0.4536, 0.8651], ["O", 0.0292, 0.9932, 0.752], ["Lu", 0.516, 0.2789, 0.89], ["N", 0.0232, 0.2922, 0.7543], ["Lu", 0.0028, 0.8463, 0.9355], ["Lu", 0.4406, 0.7801, 0.8753], ["Lu", 0.9968, 0.1561, 0.9299], ["Lu", 0.8525, 0.8673, 0.7239], ["O", 0.5923, 0.4233, 0.854], ["O", 0.843, 0.0162, 0.6963], ["O", 0.893, 0.0113, 0.8429], ["Lu", 0.6528, 0.9665, 0.6697], ["O", 0.3539, 0.2169, 0.7462], ["O", 0.4972, 0.8134, 0.6971], ["O", 0.3149, 0.572, 0.8922], ["O", 0.1299, 0.161, 0.803], ["O", 0.45, 0.938, 0.9], ["Y", 0.1502, 0.9846, 0.6711], ["Lu", 0.3414, 0.502, 0.9366], ["Lu", 0.3117, 0.8468, 0.9389], ["O", 0.1703, 0.332, 0.6423], ["O", 0.701, 0.3538, 0.9209], ["Lu", 0.2573, 0.7164, 0.7975], ["O", 0.7931, 0.8017, 0.7984], ["N", 0.2819, 0.7685, 0.8457], ["Lu", 0.8206, 0.318, 0.6643], ["O", 0.7565, 0.0149, 0.8978], ["O", 0.6658, 0.1948, 0.7514], ["O", 0.3646, 0.9716, 0.7589], ["O", 0.9855, 0.5402, 0.8841], ["O", 0.5864, 0.9477, 0.84], ["Lu", 0.8177, 0.1623, 0.7289], ["Y", 0.098, 0.7663, 0.8682], ["Lu", 0.4731, 0.1308, 0.727], ["O", 0.0257, 0.0152, 0.8976], ["O", 0.3224, 0.1632, 0.6425], ["O", 0.1529, 0.1614, 0.6919], ["Lu", 0.9887, 0.6572, 0.6681]]}, "structure_after_r2scan": {"lattice_angstrom": [[9.567, 5.524, 0.0], [-9.567, 5.524, 0.0], [0.0, 0.0, 46.591]], "sites_fractional": [["Ga", 0.9942, 0.495, 0.6025], ["Ga", 0.1649, 0.8319, 0.6034], ["Ga", 0.9976, 0.9972, 0.6031], ["Ga", 0.1631, 0.3298, 0.6036], ["Ga", 0.3333, 0.6654, 0.595], ["Ga", 0.327, 0.1638, 0.6028], ["Ga", 0.4972, 0.4966, 0.6031], ["Ga", 0.6667, 0.8302, 0.6021], ["Ga", 0.4958, 0.9925, 0.6043], ["Ga", 0.6627, 0.3295, 0.6009], ["Ga", 0.8295, 0.6612, 0.6032], ["Ga", 0.8274, 0.1609, 0.6009], ["N", 0.1638, 0.6639, 0.5891], ["N", 0.3297, 0.9972, 0.5891], ["N", 0.1632, 0.1651, 0.5883], ["N", 0.3302, 0.4961, 0.5886], ["N", 0.501, 0.8305, 0.5874], ["N", 0.4947, 0.3305, 0.5886], ["N", 0.664, 0.662, 0.5887], ["N", 0.8315, 0.9965, 0.5882], ["N", 0.6612, 0.1604, 0.5879], ["N", 0.8304, 0.4975, 0.5879], ["N", 0.9972, 0.8289, 0.5893], ["N", 0.9972, 0.3303, 0.5889], ["Ga", 0.1645, 0.6667, 0.5461], ["Ga", 0.3332, 0.0001, 0.5472], ["Ga", 0.1663, 0.1662, 0.5469], ["Ga", 0.333, 0.4974, 0.5461], ["Ga", 0.5023, 0.8354, 0.5457], ["Ga", 0.499, 0.3327, 0.5468], ["Ga", 0.6667, 0.666, 0.5469], ["Ga", 0.8338, 0.9998, 0.5466], ["Ga", 0.6658, 0.1657, 0.5466], ["Ga", 0.8326, 0.5, 0.5465], ["Ga", 0.9994, 0.8329, 0.5472], ["Ga", 0.9999, 0.3328, 0.5469], ["N", 0.0, 0.5, 0.5327], ["N", 0.1667, 0.8333, 0.5327], ["N", 0.0, 0.0, 0.5327], ["N", 0.1667, 0.3333, 0.5327], ["N", 0.3333, 0.6667, 0.5327], ["N", 0.3333, 0.1667, 0.5327], ["N", 0.5, 0.5, 0.5327], ["N", 0.6667, 0.8333, 0.5327], ["N", 0.5, 0.0, 0.5327], ["N", 0.6667, 0.3333, 0.5327], ["N", 0.8333, 0.6667, 0.5327], ["N", 0.8333, 0.1667, 0.5327], ["Ga", 0.0, 0.5, 0.4907], ["Ga", 0.1667, 0.8333, 0.4907], ["Ga", 0.0, 0.0, 0.4907], ["Ga", 0.1667, 0.3333, 0.4907], ["Ga", 0.3333, 0.6667, 0.4907], ["Ga", 0.3333, 0.1667, 0.4907], ["Ga", 0.5, 0.5, 0.4907], ["Ga", 0.6667, 0.8333, 0.4907], ["Ga", 0.5, 0.0, 0.4907], ["Ga", 0.6667, 0.3333, 0.4907], ["Ga", 0.8333, 0.6667, 0.4907], ["Ga", 0.8333, 0.1667, 0.4907], ["N", 0.1667, 0.6667, 0.477], ["N", 0.3333, 1.0, 0.477], ["N", 0.1667, 0.1667, 0.477], ["N", 0.3333, 0.5, 0.477], ["N", 0.5, 0.8333, 0.477], ["N", 0.5, 0.3333, 0.477], ["N", 0.6667, 0.6667, 0.477], ["N", 0.8333, 1.0, 0.477], ["N", 0.6667, 0.1667, 0.477], ["N", 0.8333, 0.5, 0.477], ["N", 0.0, 0.8333, 0.477], ["N", 1.0, 0.3333, 0.477], ["Ga", 0.1667, 0.6667, 0.435], ["Ga", 0.3333, 1.0, 0.435], ["Ga", 0.1667, 0.1667, 0.435], ["Ga", 0.3333, 0.5, 0.435], ["Ga", 0.5, 0.8333, 0.435], ["Ga", 0.5, 0.3333, 0.435], ["Ga", 0.6667, 0.6667, 0.435], ["Ga", 0.8333, 1.0, 0.435], ["Ga", 0.6667, 0.1667, 0.435], ["Ga", 0.8333, 0.5, 0.435], ["Ga", 0.0, 0.8333, 0.435], ["Ga", 1.0, 0.3333, 0.435], ["N", 0.0, 0.5, 0.4212], ["N", 0.1667, 0.8333, 0.4212], ["N", 0.0, 0.0, 0.4212], ["N", 0.1667, 0.3333, 0.4212], ["N", 0.3333, 0.6667, 0.4212], ["N", 0.3333, 0.1667, 0.4212], ["N", 0.5, 0.5, 0.4212], ["N", 0.6667, 0.8333, 0.4212], ["N", 0.5, 0.0, 0.4212], ["N", 0.6667, 0.3333, 0.4212], ["N", 0.8333, 0.6667, 0.4212], ["N", 0.8333, 0.1667, 0.4212], ["Ga", 0.0, 0.5, 0.3792], ["Ga", 0.1667, 0.8333, 0.3792], ["Ga", 0.0, 0.0, 0.3792], ["Ga", 0.1667, 0.3333, 0.3792], ["Ga", 0.3333, 0.6667, 0.3792], ["Ga", 0.3333, 0.1667, 0.3792], ["Ga", 0.5, 0.5, 0.3792], ["Ga", 0.6667, 0.8333, 0.3792], ["Ga", 0.5, 0.0, 0.3792], ["Ga", 0.6667, 0.3333, 0.3792], ["Ga", 0.8333, 0.6667, 0.3792], ["Ga", 0.8333, 0.1667, 0.3792], ["N", 0.1667, 0.6667, 0.3655], ["N", 0.3333, 1.0, 0.3655], ["N", 0.1667, 0.1667, 0.3655], ["N", 0.3333, 0.5, 0.3655], ["N", 0.5, 0.8333, 0.3655], ["N", 0.5, 0.3333, 0.3655], ["N", 0.6667, 0.6667, 0.3655], ["N", 0.8333, 1.0, 0.3655], ["N", 0.6667, 0.1667, 0.3655], ["N", 0.8333, 0.5, 0.3655], ["N", 0.0, 0.8333, 0.3655], ["N", 1.0, 0.3333, 0.3655], ["H", 0.3333, 1.0, 0.3436], ["H", 0.1667, 0.1667, 0.3436], ["H", 0.3333, 0.5, 0.3436], ["H", 0.5, 0.8333, 0.3436], ["H", 0.6667, 0.6667, 0.3436], ["H", 0.6667, 0.1667, 0.3436], ["H", 0.8333, 0.5, 0.3436], ["H", 0.0, 0.8333, 0.3436], ["H", 1.0, 0.3333, 0.3436], ["Ga", 0.0078, 0.5067, 0.9976], ["Ga", 0.169, 0.8392, 0.0023], ["Ga", 0.0007, 0.0005, 0.9984], ["Ga", 0.1684, 0.3335, 0.9937], ["Ga", 0.3346, 0.6681, 0.9978], ["Ga", 0.3321, 0.1643, 0.0052], ["Ga", 0.503, 0.5092, 0.0002], ["Ga", 0.6687, 0.8375, 0.0064], ["Ga", 0.5047, 0.0078, 0.9966], ["Ga", 0.6708, 0.3344, 0.0065], ["Ga", 0.8406, 0.6729, 0.0014], ["Ga", 0.8403, 0.1768, 0.9944], ["N", 0.1714, 0.6714, 0.0138], ["N", 0.3414, 0.0052, 0.0155], ["N", 0.167, 0.1681, 0.013], ["N", 0.3329, 0.5009, 0.0128], ["N", 0.5007, 0.8367, 0.0132], ["N", 0.5019, 0.3369, 0.0129], ["N", 0.6715, 0.6715, 0.015], ["N", 0.8356, 0.0082, 0.0123], ["N", 0.6745, 0.1698, 0.0132], ["N", 0.8369, 0.5024, 0.0141], ["N", 0.002, 0.8393, 0.0155], ["N", 0.0042, 0.3365, 0.0116], ["Ga", 0.1673, 0.6665, 0.0552], ["Ga", 0.3345, 0.9996, 0.0565], ["Ga", 0.165, 0.1676, 0.0552], ["Ga", 0.3311, 0.4995, 0.0544], ["Ga", 0.4975, 0.833, 0.0554], ["Ga", 0.4997, 0.3344, 0.0566], ["Ga", 0.6674, 0.6666, 0.0566], ["Ga", 0.8356, 0.0036, 0.0552], ["Ga", 0.6682, 0.1646, 0.0554], ["Ga", 0.8364, 0.5018, 0.0561], ["Ga", 0.0006, 0.835, 0.0562], ["Ga", 0.0008, 0.3336, 0.0535], ["N", 0.0, 0.5, 0.0695], ["N", 0.1667, 0.8333, 0.0695], ["N", 0.0, 0.0, 0.0695], ["N", 0.1667, 0.3333, 0.0695], ["N", 0.3333, 0.6667, 0.0695], ["N", 0.3333, 0.1667, 0.0695], ["N", 0.5, 0.5, 0.0695], ["N", 0.6667, 0.8333, 0.0695], ["N", 0.5, 0.0, 0.0695], ["N", 0.6667, 0.3333, 0.0695], ["N", 0.8333, 0.6667, 0.0695], ["N", 0.8333, 0.1667, 0.0695], ["Ga", 0.0, 0.5, 0.1115], ["Ga", 0.1667, 0.8333, 0.1115], ["Ga", 0.0, 0.0, 0.1115], ["Ga", 0.1667, 0.3333, 0.1115], ["Ga", 0.3333, 0.6667, 0.1115], ["Ga", 0.3333, 0.1667, 0.1115], ["Ga", 0.5, 0.5, 0.1115], ["Ga", 0.6667, 0.8333, 0.1115], ["Ga", 0.5, 0.0, 0.1115], ["Ga", 0.6667, 0.3333, 0.1115], ["Ga", 0.8333, 0.6667, 0.1115], ["Ga", 0.8333, 0.1667, 0.1115], ["N", 0.1667, 0.6667, 0.1252], ["N", 0.3333, 1.0, 0.1252], ["N", 0.1667, 0.1667, 0.1252], ["N", 0.3333, 0.5, 0.1252], ["N", 0.5, 0.8333, 0.1252], ["N", 0.5, 0.3333, 0.1252], ["N", 0.6667, 0.6667, 0.1252], ["N", 0.8333, 1.0, 0.1252], ["N", 0.6667, 0.1667, 0.1252], ["N", 0.8333, 0.5, 0.1252], ["N", 0.0, 0.8333, 0.1252], ["N", 1.0, 0.3333, 0.1252], ["Ga", 0.1667, 0.6667, 0.1672], ["Ga", 0.3333, 1.0, 0.1672], ["Ga", 0.1667, 0.1667, 0.1672], ["Ga", 0.3333, 0.5, 0.1672], ["Ga", 0.5, 0.8333, 0.1672], ["Ga", 0.5, 0.3333, 0.1672], ["Ga", 0.6667, 0.6667, 0.1672], ["Ga", 0.8333, 1.0, 0.1672], ["Ga", 0.6667, 0.1667, 0.1672], ["Ga", 0.8333, 0.5, 0.1672], ["Ga", 0.0, 0.8333, 0.1672], ["Ga", 1.0, 0.3333, 0.1672], ["N", 0.0, 0.5, 0.181], ["N", 0.1667, 0.8333, 0.181], ["N", 0.0, 0.0, 0.181], ["N", 0.1667, 0.3333, 0.181], ["N", 0.3333, 0.6667, 0.181], ["N", 0.3333, 0.1667, 0.181], ["N", 0.5, 0.5, 0.181], ["N", 0.6667, 0.8333, 0.181], ["N", 0.5, 0.0, 0.181], ["N", 0.6667, 0.3333, 0.181], ["N", 0.8333, 0.6667, 0.181], ["N", 0.8333, 0.1667, 0.181], ["Ga", 0.0, 0.5, 0.223], ["Ga", 0.1667, 0.8333, 0.223], ["Ga", 0.0, 0.0, 0.223], ["Ga", 0.1667, 0.3333, 0.223], ["Ga", 0.3333, 0.6667, 0.223], ["Ga", 0.3333, 0.1667, 0.223], ["Ga", 0.5, 0.5, 0.223], ["Ga", 0.6667, 0.8333, 0.223], ["Ga", 0.5, 0.0, 0.223], ["Ga", 0.6667, 0.3333, 0.223], ["Ga", 0.8333, 0.6667, 0.223], ["Ga", 0.8333, 0.1667, 0.223], ["N", 0.1667, 0.6667, 0.2367], ["N", 0.3333, 1.0, 0.2367], ["N", 0.1667, 0.1667, 0.2367], ["N", 0.3333, 0.5, 0.2367], ["N", 0.5, 0.8333, 0.2367], ["N", 0.5, 0.3333, 0.2367], ["N", 0.6667, 0.6667, 0.2367], ["N", 0.8333, 1.0, 0.2367], ["N", 0.6667, 0.1667, 0.2367], ["N", 0.8333, 0.5, 0.2367], ["N", 0.0, 0.8333, 0.2367], ["N", 1.0, 0.3333, 0.2367], ["H", 0.3333, 1.0, 0.2586], ["H", 0.1667, 0.1667, 0.2586], ["H", 0.3333, 0.5, 0.2586], ["H", 0.5, 0.8333, 0.2586], ["H", 0.6667, 0.6667, 0.2586], ["H", 0.6667, 0.1667, 0.2586], ["H", 0.8333, 0.5, 0.2586], ["H", 0.0, 0.8333, 0.2586], ["H", 1.0, 0.3333, 0.2586], ["O", 0.9889, 0.8072, 0.6993], ["Y", 0.4535, 0.4902, 0.8668], ["O", 0.6642, 0.667, 0.7115], ["Lu", 0.1463, 0.4736, 0.7216], ["O", 0.1375, 0.9403, 0.827], ["Lu", 0.3332, 0.3461, 0.6715], ["O", 0.3484, 0.1206, 0.8713], ["O", 0.153, 0.8128, 0.6437], ["O", 0.9789, 0.9944, 0.9599], ["O", 0.4878, 0.7949, 0.7863], ["O", 0.9643, 0.3158, 0.6942], ["O", 0.6563, 0.3135, 0.6397], ["Lu", 0.9562, 0.7506, 0.8071], ["O", 0.1342, 0.647, 0.6973], ["O", 0.0051, 0.0059, 0.6419], ["O", 0.8271, 0.7192, 0.9084], ["Lu", 0.8259, 0.4738, 0.8538], ["Lu", 0.3275, 0.8063, 0.674], ["O", 0.0069, 0.3007, 0.896], ["O", 0.5312, 0.5516, 0.7685], ["O", 0.4796, 0.558, 0.8222], ["Y", 0.9225, 0.0364, 0.7905], ["N", 0.325, 0.973, 0.6962], ["O", 0.4933, 0.3014, 0.6938], ["O", 0.4805, 0.4232, 0.9094], ["Y", 0.2806, 0.3916, 0.8021], ["O", 0.9199, 0.3502, 0.8409], ["O", 0.8218, 0.496, 0.8056], ["Lu", 0.8028, 0.1291, 0.8545], ["O", 0.3439, 0.6734, 0.9583], ["O", 0.4733, 0.0826, 0.8116], ["N", 0.3297, 0.4526, 0.7134], ["O", 0.8176, 0.6498, 0.6431], ["Y", 0.2981, 0.0828, 0.7911], ["Y", 0.4911, 0.7151, 0.7411], ["Lu", 0.6573, 0.6601, 0.665], ["O", 0.1803, 0.8795, 0.965], ["O", 0.014, 0.5282, 0.9596], ["O", 0.8464, 0.1906, 0.9539], ["Y", 0.6915, 0.5458, 0.9337], ["O", 0.6583, 0.1538, 0.6918], ["Lu", 0.4885, 0.1488, 0.6628], ["Y", 0.1493, 0.1092, 0.8564], ["O", 0.6127, 0.7205, 0.8654], ["O", 0.2328, 0.3402, 0.8493], ["O", 0.823, 0.1545, 0.6412], ["O", 0.6692, 0.824, 0.6413], ["Lu", 0.602, 0.4689, 0.8052], ["O", 0.1524, 0.4972, 0.8089], ["Lu", 0.9394, 0.4192, 0.9231], ["Y", 0.1836, 0.8061, 0.7351], ["Lu", 0.6163, 0.7731, 0.8183], ["O", 0.4157, 0.2955, 0.8064], ["O", 0.8095, 0.1461, 0.8037], ["Y", 0.6583, 0.0933, 0.9226], ["Y", 0.594, 0.0304, 0.7848], ["O", 0.527, 0.5371, 0.9621], ["O", 0.8518, 0.6774, 0.9633], ["Lu", 0.4508, 0.0147, 0.8528], ["O", 0.6493, 0.1809, 0.8743], ["O", 0.104, 0.7437, 0.7791], ["N", 0.4793, 0.9588, 0.6434], ["O", 0.1631, 0.8239, 0.9111], ["Lu", 0.9332, 0.3683, 0.7944], ["N", 0.1751, 0.3199, 0.9541], ["O", 0.9072, 0.6935, 0.85], ["N", 0.5072, 0.0244, 0.9578], ["O", 0.2685, 0.6596, 0.7482], ["O", 0.7426, 0.9585, 0.7519], ["Lu", 0.998, 0.167, 0.6667], ["O", 0.9772, 0.4944, 0.6416], ["Lu", 0.1613, 0.1966, 0.7405], ["Y", 0.5092, 0.4414, 0.7296], ["O", 0.4879, 0.5024, 0.6428], ["Lu", 0.8276, 0.8645, 0.8795], ["Lu", 0.1243, 0.4568, 0.863], ["O", 0.0278, 0.9804, 0.7511], ["Lu", 0.5325, 0.2761, 0.8907], ["N", 0.0232, 0.2958, 0.7538], ["Lu", 0.0121, 0.8457, 0.9357], ["Lu", 0.451, 0.7708, 0.8753], ["Lu", 0.0018, 0.1506, 0.9287], ["Lu", 0.8494, 0.8668, 0.7244], ["O", 0.6102, 0.4214, 0.8555], ["O", 0.8387, 0.0124, 0.6962], ["O", 0.9188, 0.0206, 0.8424], ["Lu", 0.6506, 0.9656, 0.6702], ["O", 0.3651, 0.2207, 0.7482], ["O", 0.4966, 0.8082, 0.697], ["O", 0.3235, 0.5634, 0.8919], ["O", 0.1477, 0.1729, 0.7924], ["O", 0.4617, 0.9245, 0.9013], ["Y", 0.1495, 0.9858, 0.6729], ["Lu", 0.3482, 0.4975, 0.9363], ["Lu", 0.3229, 0.8449, 0.9394], ["O", 0.1698, 0.3319, 0.6428], ["O", 0.7191, 0.3606, 0.9209], ["Lu", 0.266, 0.7132, 0.798], ["O", 0.7996, 0.7993, 0.7978], ["N", 0.2934, 0.7646, 0.846], ["Lu", 0.8203, 0.3161, 0.664], ["O", 0.7789, 0.0122, 0.8986], ["O", 0.6725, 0.1972, 0.7518], ["O", 0.3734, 0.9681, 0.7588], ["O", 0.0053, 0.5477, 0.8837], ["O", 0.6037, 0.9426, 0.8406], ["Lu", 0.8226, 0.1651, 0.7289], ["Y", 0.118, 0.7763, 0.8688], ["Lu", 0.4779, 0.1288, 0.7273], ["O", 0.0411, 0.0101, 0.898], ["O", 0.32, 0.1625, 0.6429], ["O", 0.153, 0.1633, 0.6941], ["Lu", 0.989, 0.6594, 0.6678]]}, "definitions": "The barrier for holes is the channel's valence edge less the insulator's, and that for electrons is the insulator's conduction edge less the channel's. By our own rule, the glass's valence edge passes over one filled level for every 20 anions, which in oxides usually puts it 0.2 to 0.7 eV under the highest, and with nitrogen can put it further. Its conduction edge passes over up to as many empty levels that are spread over fewer than ten atoms.", "run_times": ["r²SCAN and HSE06 on the channel's crystal (4 atoms): 11 s on 16 vCPUs (Intel Xeon).", "melt, quench and vibrations of the glass with PET-MAD, 6 runs (97 atoms): 1,347 to 1,767 s each on 4 vCPUs (AMD EPYC).", "r²SCAN relaxation of the glass in the DFT code, 6 runs (97 atoms): 278 to 1,347 s each on 16 vCPUs (Intel Xeon).", "levels of the glass in the DFT code, once with HSE06 and twice with dielectric-dependent PBE0, 6 runs (97 atoms): 680 to 1,071 s each on 16 vCPUs (Intel Xeon).", "melt and quench of the insulator on the channel with PET-MAD, 10 runs (281 atoms): 1,220 to 1,820 s each on 16 vCPUs (AMD EPYC).", "r²SCAN relaxation of the stack in the DFT code, 10 runs (371 atoms): 528 to 1,780 s each on 16 vCPUs (Intel Xeon)."]}